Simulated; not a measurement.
{"formula": "Ag2SiTe3", "space_group": "Cc", "property": "point defect", "of": {"defect": "Si vacancy"}, "method": {"name": "r²SCAN+rVV10 supercell at one k-point, searched from several starting structures in PBEsol, corrected for its size, and set against HSE06's band edges", "program": "VASP 6.6.1, with our DFT code for the band edges and the permittivity, and pydefect 0.10.1 for the correction", "known_error": "This sort of defect wasn't checked systematically, but donors' levels deeper than 0.1 eV were 0.4 eV from measured ones on average, and anion vacancies' 0.6 eV; formation energies were 0.5 eV off for Schottky and Frenkel pairs, nearly all in halides, and a like calculation of neutral oxygen vacancies was 0.8 eV off."}, "notes": ["Charges from +2 to −4 were calculated, in a supercell of 48 atoms whose images lie 11.4 Å apart. There, at one mean-value k-point, away from Γ, VASP relaxed 49 defect structures with PBEsol, and then, with r²SCAN+rVV10, the best at each charge that the defect held. A relaxation stops, often at its first step in the second functional, once it is predicted to gain under 4 meV more in the first or 8 meV in the second, and that gain is counted. One that runs out of steps may have up to 50 meV left. The size correction (after Kumagai and Oba) uses a static permittivity taken as 12.0 to 13.8 by axis. In our DFT code's perturbation theory with r²SCAN a polar vibration is too near zero in frequency to fix the permittivity, and that vibration is taken as real and very soft.", "The remaining notes are on the crystal's structure and ground state.", "r²SCAN+rVV10 puts Cu's and Ag's filled d levels too high, so such a compound's gap is typically 0.6 to 1.1 eV too narrow, and can close.", "With spin–orbit coupling a gap in r²SCAN+rVV10 is usually too narrow, so it needn't be nearer the real one than the gap without."], "caution": "Some of these results are doubtful; see the notes after them.", "values": {"host_band_gap_eV": 1.11, "stable_charges": [0, -1, -2], "transition_levels": [{"charges": "0/-1", "above_valence_band_eV": 0.35, "below_conduction_band_eV": 0.76}, {"charges": "-1/-2", "above_valence_band_eV": 0.48, "below_conduction_band_eV": 0.63}], "formation_energy_with_fermi_level_at_valence_band_top_eV": {"+2": 1.36, "+1": 1.39, "0": 1.23, "-1": 1.58, "-2": 2.06, "-3": 3.34}, "formation_energy_with_fermi_level_in_mid_gap_eV": 0.95, "growth_for_these_energies": {"favours_the_defect": "most", "chemical_potentials_from_elements_at_0_K_eV": {"Si": -0.25}, "in_equilibrium_with": ["the phases into which the crystal would decompose, in its place", "elemental Te", "solid SiTe₂ (structure by analogy)"]}, "opposite_growth": {"chemical_potentials_from_elements_at_0_K_eV": {"Si": -0.23}, "in_equilibrium_with": ["the phases into which the crystal would decompose, in its place", "solid SiTe₂ (structure by analogy)", "solid Si₂Te₃ from our own calculations"], "adds_to_formation_energy_eV": 0.02}, "unpaired_electrons": {"0": 0, "-1": 1, "-2": 0}}, "structure": {"cell": {"a": 7.431, "b": 13.48, "c": 7.399, "beta": 105.87}, "sites": [["Ag", "4a", 0, 0.0958, 0], ["Ag", "4a", 0.0325, 0.2654, 0.5385], ["Si", "4a", 0.0421, 0.42, 0.0421], ["Te", "4a", 0.3884, 0.4161, 0.1143], ["Te", "4a", 0.3988, 0.0695, 0.1777], ["Te", "4a", 0.4135, 0.2321, 0.6507]], "relaxed_in": "r²SCAN+rVV10", "starting_structure": "a guess, made by putting other elements into another crystal's structure, and relaxing or resizing it with learned potentials"}, "ground_state": {"method": "r²SCAN+rVV10", "program": "our DFT code", "energy_above_hull_meV_per_atom": 21, "magnetic_order": "none"}, "notes_on_the_results": {"notes": ["Aligned by the mean electrostatic potential, HSE06's valence-band top lies 0.27 eV below r²SCAN+rVV10's, and its conduction-band bottom 0.15 eV above r²SCAN+rVV10's, whose gap is 0.69 eV with the supercell's settings. These values leave out spin–orbit coupling, which narrows the ground state's gap by 0.15 eV. Unless it is said below, a deep level stays put while those edges move, so its depth changes by that edge's shift.", "No positive state was found to be stable in the gap (though the crossing (+2/0) lies only 0.06 eV inside the valence band). At a charge of −1 the hole has a wide orbital made of the band's own states, so that hole's energy is counted from the valence-band top, and moves with it from r²SCAN to HSE06.", "At a charge of −2, its 4 nearest Te (at first 2.48 to 2.62 Å away) move by up to 0.7 Å inwards, and two Te have formed a bond of 2.97 Å. At a charge of −1, with one unpaired electron and 47% of the atoms' spin on five Te and one Ag, one Ag atom nearby moves 1.0 Å, and then has 3 Te at 2.66 to 2.86 Å and 1 Ag at 3.00 Å, while 2 other Ag atoms move 0.6 to 0.7 Å, and two Te have formed a bond of 2.99 Å. At a charge of 0, one Te atom nearby moves 1.7 Å towards the site, and then has 1 Ag at 2.75 Å and 2 Te at 2.78 to 2.83 Å.", "At a charge of +2 it or the atoms near it can rearrange, but the best such structure that was found misses being stable by 0.13 eV where it comes nearest: one Te atom nearby moves 2.3 Å, into the empty site, and then has 3 Te at 2.73 to 3.00 Å.", "These energies put the crystal 21 meV per atom above its competing phases of other formulas, which is within the functional's error, so it is taken as level with them, which narrows the chemical potentials' range or fixes them.", "The following capture's numbers are only for information, and aren't settled, since a carrier has a wide orbital, which so small a cell confines. At a charge of −1 the defect can capture an electron from the conduction-band bottom, which frees 0.63 eV. The atoms then move, by 11.4 amu^½ Å in mass-weighted distance, and give 0.05 eV to phonons, so the emission peaks at 0.58 eV. They relax too little within the cell for the phonons' energy to be told from noise, but by a classical estimate the band is 0.11 eV wide at half its height at 300 K. As it came, that energy is 17 meV, for a Huang–Rhys factor of 2.7, which is only for information. The two states' parabolas cross 1.9 eV up, which is the classical barrier to capture without light. Any error in HSE06's gap passes into these energies.", "At a charge of +2, +1 and 0 at least one starting structure didn't settle, or rearranged the whole cell, and is left out. At a charge of −2 or above, the vacancy's holes can bond the anions around it in many ways. So further starting structures brought those anions together, or moved one towards the empty site. The most promising new structures, if any, were also relaxed in r²SCAN+rVV10, and count where it finds them clearly lower. A still lower one isn't ruled out.", "These numbers aren't settled, and are only for information. With the Fermi level at the valence-band top, the formation energy came out at 5.00 eV at a charge of −4.", "With the Fermi level less than 0.08 eV below the conduction-band bottom its energy is below zero, so it would form until it had pushed the Fermi level back.", "At a charge of +1, where it isn't stable, the last carriers may be the band's own, which only so small a cell holds near the defect. The size correction reaches 1.7 eV, so the energy at a charge of −3 is less sure. The charge −1 is stable by only 0.06 eV, which is within this method's error, so it may not be stable at all. Only the nearest neighbours are listed, so longer bonds may be left out.", "The remaining notes are on the crystal's structure and ground state.", "Another structure of this formula, one built by analogy with a form of Ag₂SiS₃, in space group P2_1/c, lies 6 meV per atom below the crystal."]}, "run_times": {"this_property": ["Our DFT code, r²SCAN single point, 2 runs (12 atoms): 11 s (3×3×3 k-mesh) and 32 s (5×5×5 k-mesh) on 4 vCPUs (AMD EPYC).", "Our DFT code, r²SCAN single point with band energies (12 atoms, 80 k-points, bands at 104 k-points): 28 s on 16 vCPUs (AMD EPYC).", "Our DFT code, r²SCAN single point with band energies, 2 runs (12 atoms): 22 s (80 k-points, bands at 5 k-points) and 28 s (4×4×4 k-mesh, bands at 4 k-points) on 4 vCPUs (AMD EPYC).", "Our DFT code, HSE06 single point with band energies (12 atoms, 45 k-points, bands at 4 k-points): 5.4 min on 16 vCPUs (AMD EPYC).", "Our DFT code, HSE06 single point (12 atoms, 45 k-points): 2.6 min on 16 vCPUs (AMD EPYC).", "Our DFT code, r²SCAN DFPT Γ-point phonons, permittivity and Born charges with their ground state (12 atoms, 5×5×5 k-mesh, further k-points of its own for the field's response): 5.1 min on 16 vCPUs (AMD EPYC).", "pydefect, finite-size charge corrections, 45 runs: 2 to 3 s each on 4 vCPUs (AMD EPYC), summing to 93 s.", "Its runs, timed or not, include those on the perfect crystal, and any on an element, but not those behind its hull of competing phases."]}}